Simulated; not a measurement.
{"formula": "NaGaCl4", "space_group": "P2_12_12_1", "property": "Seebeck coefficient against doping and temperature", "of": {"carriers": "holes"}, "method": {"name": "Boltzmann equation at a constant relaxation time, on r²SCAN's bands with spin–orbit coupling and without rVV10", "program": "The DFT code and BoltzTraP2 26.3.1", "known_error": "In our only tests with gaps over 1 eV in r²SCAN, on three oxides and TiCoSb, whose gaps reach 2.2 eV, it fell short of all 14 measured coefficients, typically by a third. Our checks add no k-points between the lines that a note describes, so a value can occasionally be off by several times what they show, above all where many bands cross near an edge, as in a supercell."}, "notes": ["Each mass is that of one parabolic band with as many holes and the same conductivity or Seebeck coefficient.", "The values without an axis are for grains of all orientations side by side.", "While one sign of carrier conducts, the coefficient depends on how the relaxation time changes with energy, and not on its length. The second set of values has scattering in proportion to the density of states, which in doped crystals missed measurements by more, nearly always falling short, and sometimes had the wrong sign.", "Doping only moves the Fermi level in the static crystal's bands, which is crude at 10²¹ per cm³. Phonon drag and polarons are left out, and whether the crystal can be so doped or so heated isn't calculated.", "The remaining notes are on the crystal's structure and ground state.", "The gap of a halide in r²SCAN+rVV10 is typically 25 to 35% too narrow, by our tests."], "caution": "Some of these results are doubtful; see the notes after them.", "values": {"net_doping_per_cm3": [1e+18, 1e+19, 1e+20, 1e+21], "seebeck_coefficient_microvolt_per_K": {"300 K": [732, 534, 338, 155], "600 K": [814, 616, 418, 222], "900 K": [853, 655, 456, 259]}, "seebeck_coefficient_with_scattering_by_density_of_states_microvolt_per_K": {"300 K": [648, 450, 256, 88], "600 K": [761, 563, 365, 177], "900 K": [819, 620, 423, 229]}, "seebeck_coefficient_by_axis_microvolt_per_K": {"a": {"300 K": [741, 542, 344, 148], "600 K": [793, 594, 396, 196], "900 K": [830, 631, 433, 234]}, "b": {"300 K": [700, 502, 308, 146], "600 K": [821, 622, 425, 236], "900 K": [872, 674, 476, 281]}, "c": {"300 K": [748, 550, 353, 169], "600 K": [829, 631, 432, 237], "900 K": [859, 660, 462, 264]}}, "conductivity_over_relaxation_time_1e18_per_ohm_m_s": {"300 K": [0.003, 0.03, 0.29, 2.4], "600 K": [0.0017, 0.017, 0.17, 1.5], "900 K": [0.0012, 0.012, 0.12, 1.2]}, "conductivity_over_relaxation_time_by_axis_1e18_per_ohm_m_s": {"a": {"300 K": [0.0034, 0.034, 0.33, 2.9], "600 K": [0.0018, 0.018, 0.18, 1.6], "900 K": [0.0012, 0.012, 0.12, 1.1]}, "b": {"300 K": [0.0024, 0.024, 0.22, 1.6], "600 K": [0.0012, 0.012, 0.12, 1.1], "900 K": [0.00096, 0.0096, 0.096, 0.92]}, "c": {"300 K": [0.0031, 0.031, 0.3, 2.6], "600 K": [0.002, 0.02, 0.2, 1.9], "900 K": [0.0016, 0.016, 0.16, 1.5]}}, "fermi_level_below_the_valence_band_top_eV": {"300 K": [-0.16, -0.1, -0.04, 0.03], "600 K": [-0.39, -0.27, -0.15, -0.02], "900 K": [-0.63, -0.46, -0.28, -0.09]}, "conductivity_mass_in_electron_masses": {"300 K": [9.5, 9.6, 9.8, 12], "600 K": [17, 17, 17, 18], "900 K": [23, 23, 23, 24]}, "seebeck_mass_in_electron_masses": {"300 K": [6.4, 6.4, 6.4, 6.4], "600 K": [6.0, 6.0, 6.0, 5.8], "900 K": [5.4, 5.4, 5.4, 5.3]}, "highest_power_factor_over_relaxation_time_1e10_W_per_m_K2_s": {"300 K": 5.8, "600 K": 7.6, "900 K": 7.8}, "doping_at_that_power_factor_per_cm3": {"300 K": 8e+20, "600 K": 1e+21, "900 K": 1e+21}, "seebeck_coefficient_at_that_power_factor_microvolt_per_K": {"300 K": 175, "600 K": 222, "900 K": 259}, "gap_of_these_bands_eV": 5.03}, "structure": {"cell": {"a": 6.125, "b": 9.675, "c": 10.06}, "sites": [["Na", "4a", 0.0594, 0.0373, 0.3684], ["Ga", "4a", 0.0339, 0.7369, 0.7128], ["Cl", "4a", 0.1371, 0.5586, 0.5966], ["Cl", "4a", 0.1722, 0.7293, 0.913], ["Cl", "4a", 0.1751, 0.9246, 0.6245], ["Cl", "4a", 0.1769, 0.7568, 0.2844]], "relaxed_in": "r²SCAN+rVV10", "starting_structure": "a calculated one from the Materials Project"}, "ground_state": {"method": "r²SCAN+rVV10", "program": "dft", "energy_above_hull_meV_per_atom": 0, "magnetic_order": "none"}, "notes_on_the_results": {"notes": ["The holes are so heavy that they may hop rather than move in bands, which the calculation assumes.", "The bands have a gap of 5.03 eV, against a gap of 5.05 eV without spin–orbit coupling.", "Within 0.3 eV of their top, the valence bands have maxima at Γ (one valley), at Γ (one valley, 0.03 eV lower), at the zone-boundary point k = (0, 0.5, 0) (one valley, in one spin–orbit branch, 0.05 eV lower), at a point near k = (0.07, 0.29, 0) (2 valleys, in one spin–orbit branch, 0.07 eV lower) and further off at other points. Here k is in the reciprocal axes of the conventional cell. Valleys with a barrier of under 15 meV between them count as one. Where the coupling parts the spins, a valley that is named for a point may lie beside it. Where two bands cross, the interpolation can make the crossing look like a valley.", "The sums count the calculated bands' states within 1.2 eV of the band edges, with BoltzTraP2's limit on the Fermi function's argument (fd._FD_XMAX) set to 60. For the second set, our script finds the mean squared velocity at each energy in bins of 0.005 meV, on up to eight randomly shifted k-meshes.", "BoltzTraP2 interpolated the bands from 160 k-points that symmetry leaves distinct, and misses further points near the edges by about 1 meV. The crystal's lattice planes lie up to 10.1 Å apart, so each k-point near a band edge was put on a line of 12 across the zone, at right angles to those planes. As a check, the sums were repeated with lines of half as many, and with a Fourier series that is smoother from one line to the next, each time with other random shifts. That changes the given tables of Seebeck coefficients and conductivities by 5% or less, with a coefficient's size taken as at least 86 μV/K and at most 500.", "The highest power factor is sought among the dopings of 10¹⁷ to 10²¹ per cm³ that give the coefficient the carriers' own sign, and leave the Fermi level within 0.5 eV of the gap. At 600 and 900 K it is still rising at one of those limits."]}, "run_times": {"this_property": ["r²SCAN single point (24 atoms, 16 k-points): 15 s on 4 vCPUs (AMD EPYC).", "r²SCAN single point (24 atoms, 72 k-points): 18 s on 16 vCPUs (AMD EPYC).", "r²SCAN single point with band energies (24 atoms, 16 k-points, bands at 54 k-points): 25 s on 16 vCPUs (AMD EPYC).", "r²SCAN single point with band energies (24 atoms, 16 k-points, bands at 4 k-points): 19 s on 4 vCPUs (AMD EPYC).", "r²SCAN+SOC single point with band energies, 3 runs (24 atoms, 16 k-points): from 16 s (bands at 4 k-points) to 2.8 min (bands at 45 k-points) on 16 vCPUs, summing to 3.5 min.", "r²SCAN+SOC single point with band energies (24 atoms, 16 k-points, bands at 117 k-points): 8.2 min on 16 vCPUs (Intel Xeon).", "BoltzTraP2, band interpolation and Boltzmann transport, 3 runs (24 atoms, 58 bands): from 45 s (160 irreducible k-points) to 50 s (92 irreducible k-points) on 4 vCPUs (Intel Xeon), summing to 2.4 min.", "BoltzTraP2, band interpolation and search for valleys (24 atoms, 58 bands, 49 irreducible k-points): 3 s on 4 vCPUs (AMD EPYC).", "Together these used 3.5 vCPU-hours."]}}